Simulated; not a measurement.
{"step": "BH2F* → BH2* + F*", "face": "Rh(100)", "about": "Part of a network of reactions for the thermal atomic layer deposition of Rh on itself. The slab was cut from the crystal at rev-vdW-DF2's lattice (a = 3.811 Å), and is 7.6 Å thick, with its lowest 60% of atoms held. In rev-vdW-DF2 its surface energy is 14% above that of the lowest face that was tried, (111). In rev-vdW-DF2's tests of this slab with Cl, CO and an adatom, a finer k-mesh than the energies' moved an energy of adsorption by up to 0.01 eV (0.6%), a wider cell (where the site was the same) by 0.007 eV (0.4%), and more held layers by 0.02 eV (1.1%), where the percentages are of those energies' mean size.", "method": "Plane-wave PAW DFT in our DFT code. rev-vdW-DF2 made the structures and vibrations, from starts that learned potentials proposed, and r²SCAN+rVV10, optB88-vdW and RPBE are single points on those structures. optB88-vdW is close kin to rev-vdW-DF2, so their agreement shows little, and RPBE has no dispersion, so it binds large fragments too weakly. A star marks what is adsorbed. Each fragment is alone in its cell on a clean face, where a film that grows is crowded and rough. Energies are electronic, with no zero-point energy unless they say so. The slab is Rh80, with its lowest 48 atoms held, in a cell of 1.16 nm² by 25 Å, with a dipole correction. Its k-mesh is 2×2 shifted for structures and 3×3 for energies, which are extrapolated from a Gaussian smearing of 0.2 eV. Each energy had a search for lower electronic states. rev-vdW-DF2's also tested for a magnet, and the other methods have spin only where it found one. Wavenumbers are with the slab held still, so by the reduced mass the stretch of a bond to one of its atoms is too low, by up to about half where that atom is much the lighter. Reactants and products are each at their lowest found, and apart, from runs that aren't among those timed here. Free molecules and solids were relaxed in rev-vdW-DF2 too, in cells and meshes of their own, and each method has one cutoff for them and the slab. Atoms count as bonded within 1.22 times the sum of their covalent radii plus 0.1 Å, and hollows of different stacking aren't told apart.", "search": "The learned potential PET-MAD began 36 scans and 80 guesses with the bonds half made, and refined the lowest. Another learned potential climbed from 32 copies of the lowest tops. DFT tried 3 of the lowest paths, and a lower one may exist. Moves between sites and conformers are taken to be faster than the step. One calculator jumped between all these structures, which is the likely cause of any warning on its trajectory's energy.", "known_errors": ["Against 15 barriers of small molecules on Ru, Rh, Ir and NiAl, derived from measurements (three are those of functionals that match molecular beams, one of them RPBE), the mean absolute error was 0.41 eV (46% of the mean size) in rev-vdW-DF2, 0.50 (55%) in r²SCAN+rVV10, 0.35 (39%) in optB88-vdW and 0.16 (18%) in RPBE. On average rev-vdW-DF2 put the 7 from the gas 0.56 eV (77%) too low, the 5 splittings on the surface 0.29 eV (31%) too low and the 3 recombinations 0.28 eV (22%) too high. In rev-vdW-DF2, 29 differences between them of over 0.2 eV (0.87 on average) were 58% off, and 86% had the right sign. So rev-vdW-DF2 missed our pass mark (0.2 eV and 25%, with differences under 50% off and 85% right in sign). RPBE met it. Trends between faces are barely tested. No measured case had a halogen, a precursor or a large ligand, or was on Mo or a silicide.", "A random 162 steps were searched again on PET-MAD alone, about three times as hard and from another seed. In rev-vdW-DF2 its top was over 0.1 eV lower (about 14% of a typical barrier) in 24, and that much higher in 11. Only 10 of the lower ones were converged saddles that lead to the products, and those were at most 0.5 eV lower.", "As a test of the program alone, VASP made r²SCAN+rVV10 single points on the same structures for 1099 steps of smaller fragments without spin. Its barriers differed from our DFT code's by a mean 0.004 eV (0.6% of their mean size), and by at most 0.03."], "outcome": "On the lowest proposed path DFT couldn't converge this step's saddle, so the barrier is only an estimate, which may be too high or too low. The top is no stationary point: DFT relaxed it with its reacting coordinates held where PET-MAD's path was highest, and with springs on any other bond within the adsorbate that was about to part. Its distances from the slab were held too, as a first relaxation slid away from that point or was otherwise unsound. ", "reaction_energy_eV": {"rev-vdW-DF2": -1.4, "r²SCAN+rVV10": -1.94, "optB88-vdW": -1.09, "RPBE": -0.81, "range": "1.13 eV, 86% of their mean size (0.85 eV without RPBE)", "signs": "agree"}, "in_rev-vdW-DF2": {"apart": {"BH2F*": "no bond to the slab", "BH2*": "B to 5 Rh; H to 2 Rh (×2)", "F*": "F to 2 Rh"}, "at_the_top": {"bonds_to_the_slab_Å": "none, and the nearest contact is 3.37 Å", "own_bonds_Å": {"B1–H2": 1.2, "B1–H3": 1.2, "B1–F4": 1.33}, "bader_charge_e": -0.03, "bader_charges_e": {"B1": 2.0, "H2": -0.59, "H3": -0.59, "F4": -0.84}, "work_function_eV": {"clean": 5.37, "with_it": 5.11}, "largest_move_of_a_slab_atom_Å": 0.01, "wavenumbers_cm-1": "80i 70i 55i 5i 22 60 989 1042 1144 1305 2512 2619", "structure_Å": "B1 0.00 0.00 4.09; H2 0.97 0.51 4.57; H3 -1.07 -0.09 4.63; F4 0.11 -0.51 2.87"}}, "notes": ["Past the top further bonds part, to give B* + F* + 2 H*, so the path doesn't end at the equation's products, and any backward rate follows only from detailed balance.", "No barrier was sought between the gas and its adsorbed state."], "run_times": ["a search for a fragment's poses with the learned potential PET-MAD (84 atoms): 304 s on 16 vCPUs (AMD EPYC).", "a search for a step's saddles with the learned potential PET-MAD (84 atoms): 4,780 s on 16 vCPUs (Intel Xeon).", "rev-vdW-DF2 search for a saddle and its ends in our DFT code, with the learned potential PET-MAD choosing the steps (84 atoms): 12,401 s on 16 vCPUs (Intel Xeon).", "rev-vdW-DF2 relaxation of a slab in our DFT code (80 atoms): 67 s on 16 vCPUs (Intel Xeon).", "rev-vdW-DF2 single point on a slab in our DFT code, with a search for lower electronic states, 3 runs (80 to 84 atoms): 36 to 1,442 s each on 16 vCPUs (AMD EPYC, Intel Xeon).", "r²SCAN+rVV10 single point on a slab in our DFT code, with a search for lower electronic states, 2 runs (80 to 84 atoms): 157 to 189 s each on 16 vCPUs (AMD EPYC).", "optB88-vdW single point on a slab in our DFT code, with a search for lower electronic states, 2 runs (80 to 84 atoms): 116 to 129 s each on 16 vCPUs (Intel Xeon).", "RPBE single point on a slab in our DFT code, with a search for lower electronic states, 2 runs (80 to 84 atoms): 59 to 153 s each on 16 vCPUs (AMD EPYC, Intel Xeon).", "searches for saddles and their ends with a learned potential, and not DFT (84 atoms): 41 s on one shared H100.", "rev-vdW-DF2 relaxation of a held top in our DFT code, with the learned potential PET-MAD choosing the steps (84 atoms): 79 s on 16 vCPUs (AMD EPYC).", "rev-vdW-DF2 force constants of an adsorbate by finite differences in our DFT code (84 atoms): 671 s on 16 vCPUs (Intel Xeon)."]}